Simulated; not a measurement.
{"material": "Ba₀.₅Pb₀.₅TiO₃/CaSnO₃ on NaNbO₃(001)", "family": "junctions of perovskite oxides", "design": {"substrate": "NaNbO3", "face": "001", "first": "Ba0.5Pb0.5TiO3", "second": "CaSnO3"}, "junction": "Ba₀.₅Pb₀.₅TiO₃/CaSnO₃ on NaNbO₃(001)", "structure": "perovskite", "substrate": "NaNbO₃", "face": "(001)", "method": {"program": "dft", "version": "0.2.0 for most permittivities and relaxations of superlattices", "settings": "PAW at 520 eV. Each layer is relaxed in r²SCAN as a strained bulk crystal. Its band edges are those of a dielectric-dependent hybrid, which is PBE0 with its share of exact exchange set once to the inverse of the layer's electronic permittivity in r²SCAN. r²SCAN adds the shifts from a finer k-mesh and from spin–orbit coupling. The potentials at the atoms of an r²SCAN superlattice line up the two layers, whose middles are held while the interfaces relax, and the barriers are the mean of its two interfaces'."}, "check_against_measurements": {"summary": "The barrier for holes was compared with five measured junctions (Schafranek et al., 2011; Treske et al., 2015; Baniecki et al., 2017; Kim et al., 2019; Hoffmann et al., 2026), which are too few for a verdict. Two of the five are photoemission values that their authors think 0.3 and 0.4 eV too small, and two more junctions were left out since laboratories disagree. Its mean error was 0.58 eV in a value, more than the measured values' mean size of 0.34 eV, and 0.43 eV in a change between two junctions, which beats predicting no change (0.73 eV) only through one of the five. Two barriers calculated as 1.1 eV were measured as 0.16 and 0.30 eV, and one calculated as −0.54 eV as 0.15 eV. HSE06, which hadn't been chosen beforehand, did better on the same five, with 0.37 eV in a value and 0.16 eV in a change. The barrier for electrons did worse than predicting no change, with a mean error of 1.2 eV on six junctions, whose values were derived from valence offsets and gaps, or from tunnelling fits that their authors call underestimates (Kim et al., 2017 and 2019; Cho et al., 2021). Alloys and the gaps are unchecked.", "properties": {"barrier for holes": {"bar": "missed, with too few cases, an error in a change of 0.43 eV, against a bar of 0.35 and 0.73 for predicting no change, and an error in a value of 0.58 eV, against a bar of 0.17", "least_change_taken_as_resolved": "0.75 eV"}}, "failed": {"barrier for electrons": "an error in a change of 0.83 eV, against a bar of 0.13 and 0.27 for predicting no change"}}, "warnings": "An alloy is one small ordered cell, the interfaces are undoped, and the atoms don't vibrate. Whether a layer could be grown, or would relax its strain, separate or take another structure, is untested. Each bulk layer keeps a centre of inversion, so a ferroelectric is calculated unpolarised. The superlattice's free planes can polarise. In five junctions with a titanate, barring their moves in the plane changed the r²SCAN line-up by up to 0.05 eV. Relaxed in the DFT code's r²SCAN, eleven alloys' lattice constants lay from 0.1% below to 0.8% above the interpolated ones, so an alloy's strains can be out by that much. Two B cations in equal amounts are in rock-salt order, whose gap may be far from a random alloy's. The layers share an AO plane at one interface and a BO₂ plane at the other, and the barriers are the mean of the two. Those planes leave no charge even where the cations' valences differ, so any electron gas is left out.", "definitions": "The barrier for electrons is the second layer's conduction edge less the first's, and that for holes is the first's valence edge less the second's. Of the four methods, the last is the result, and the only one that the check against measurements speaks of. The substrate only sets the lattice in the plane. Strain is positive under tension, against a lattice that in an alloy is interpolated linearly between calculated ones.", "barriers_from_the_first_layer_into_the_second_eV": {"r²SCAN": {"electrons": 0.791, "holes": 0.995}, "HSE06": {"electrons": 0.56, "holes": 1.39}, "dielectric-dependent hybrid": {"electrons": 0.9, "holes": 1.909}, "that hybrid with spin–orbit coupling": {"electrons": 0.929, "holes": 1.921}}, "calculated_alignment": "straddling (type I)", "layers": [{"material": "Ba₀.₅Pb₀.₅TiO₃", "is_an_ordered_model_of_an_alloy": true, "strains_along_the_cell_vectors_in_the_plane_percent": [-2.03, -2.03], "principal_strains_in_the_plane_percent": [-2.03, -2.03], "strain_along_the_growth_percent": 1.69, "mean_bonds_A": {"Ti–O": 1.966}, "mean_B_O_B_angles_degrees": {"in the plane": 179.4, "across the plane": 179.9}, "electronic_permittivity_r2scan": 6.72, "share_of_exact_exchange": 0.149, "orbitals_of_the_edges_r2scan": {"valence": {"O 2p": 0.735, "Pb 6s": 0.264}, "conduction": {"Ti 3d": 0.998}}, "gap_eV": {"r²SCAN": 1.713, "HSE06": 2.505, "dielectric-dependent hybrid": 2.456, "that hybrid with spin–orbit coupling": 2.42}, "structure_before_relaxing_A": {"symbols": ["O", "O", "O", "O", "O", "O", "O", "O", "O", "O", "O", "O", "Ti", "Ti", "Ti", "Ti", "Ba", "Pb", "Ba", "Pb"], "cell": [[5.492, 0.0, 0.0], [0.0, 5.492, 0.0], [0.0, 0.0, 8.027346]], "positions": [[1.2357, 1.5103, -0.20066], [3.9817, 1.2357, 0.20066], [1.5103, 4.2563, -0.20066], [4.2563, 3.9817, 0.20066], [0.274632, 0.0, 2.006836], [2.471368, 2.746, 2.006836], [1.2357, 1.5103, 4.214333], [3.9817, 1.2357, 3.813012], [1.5103, 4.2563, 4.214333], [4.2563, 3.9817, 3.813012], [-0.274632, 0.0, 6.020509], [3.020632, 2.746, 6.020509], [0.0, 0.0, 0.0], [2.746, 2.746, 0.0], [0.0, 0.0, 4.013673], [2.746, 2.746, 4.013673], [2.746, 0.0, 2.006836], [0.0, 2.746, 2.006836], [2.746, 0.0, 6.020509], [0.0, 2.746, 6.020509]]}, "structure_after_relaxing_A": {"symbols": ["O", "O", "O", "O", "O", "O", "O", "O", "O", "O", "O", "O", "Ti", "Ti", "Ti", "Ti", "Ba", "Pb", "Ba", "Pb"], "cell": [[5.492, 0.0, 0.0], [0.0, 5.492, 0.0], [0.0, 0.0, 8.06319]], "positions": [[1.365172, 1.380836, 8.062463], [4.124331, 1.378329, 0.000662], [1.367669, 4.113671, 8.062529], [4.126828, 4.111164, 0.000727], [0.000822, -0.000372, 2.015798], [2.743603, 2.746008, 2.015798], [1.365172, 1.380836, 4.032322], [4.124331, 1.378329, 4.030933], [1.367669, 4.113671, 4.032257], [4.126828, 4.111164, 4.030868], [5.491178, 0.000372, 6.047393], [2.748397, 2.745992, 6.047393], [0.0, 0.0, 0.0], [2.746, 2.746, 0.0], [0.0, 0.0, 4.031595], [2.746, 2.746, 4.031595], [2.746376, 8e-06, 2.015798], [0.001659, 2.746467, 2.015798], [2.745624, -8e-06, 6.047393], [-0.001659, 2.745533, 6.047393]]}}, {"material": "CaSnO₃", "is_an_ordered_model_of_an_alloy": false, "strains_along_the_cell_vectors_in_the_plane_percent": [-1.81, -1.81], "principal_strains_in_the_plane_percent": [-1.81, -1.81], "strain_along_the_growth_percent": 1.3, "mean_bonds_A": {"Sn–O": 2.049}, "mean_B_O_B_angles_degrees": {"in the plane": 145.8, "across the plane": 147.8}, "electronic_permittivity_r2scan": 3.88, "share_of_exact_exchange": 0.258, "orbitals_of_the_edges_r2scan": {"valence": {"O 2p": 0.989, "Sn 4d": 0.005, "Ca 3p": 0.006}, "conduction": {"O 2s": 0.256, "O 2p": 0.209, "Sn 5s": 0.388, "Ca 3s": 0.007, "Ca 4s": 0.139}}, "gap_eV": {"r²SCAN": 3.499, "HSE06": 4.455, "dielectric-dependent hybrid": 5.266, "that hybrid with spin–orbit coupling": 5.27}, "structure_before_relaxing_A": {"symbols": ["O", "O", "O", "O", "O", "O", "O", "O", "O", "O", "O", "O", "Sn", "Sn", "Sn", "Sn", "Ca", "Ca", "Ca", "Ca"], "cell": [[5.492, 0.0, 0.0], [0.0, 5.492, 0.0], [0.0, 0.0, 7.995951]], "positions": [[1.2357, 1.5103, -0.199916], [3.9817, 1.2357, 0.199916], [1.5103, 4.2563, -0.199916], [4.2563, 3.9817, 0.199916], [0.274576, 0.0, 1.998988], [2.471424, 2.746, 1.998988], [1.2357, 1.5103, 4.197892], [3.9817, 1.2357, 3.798059], [1.5103, 4.2563, 4.197892], [4.2563, 3.9817, 3.798059], [-0.274576, 0.0, 5.996964], [3.020576, 2.746, 5.996964], [0.0, 0.0, 0.0], [2.746, 2.746, 0.0], [0.0, 0.0, 3.997976], [2.746, 2.746, 3.997976], [2.746, 0.0, 1.998988], [0.0, 2.746, 1.998988], [2.746, 0.0, 5.996964], [0.0, 2.746, 5.996964]]}, "structure_after_relaxing_A": {"symbols": ["O", "O", "O", "O", "O", "O", "O", "O", "O", "O", "O", "O", "Sn", "Sn", "Sn", "Sn", "Ca", "Ca", "Ca", "Ca"], "cell": [[5.492, 0.0, 0.0], [0.0, 5.492, 0.0], [0.0, 0.0, 8.012174]], "positions": [[1.075187, 1.661947, 7.581425], [3.821187, 1.084053, 0.43075], [1.670813, 4.407947, 7.581425], [4.416813, 3.830053, 0.43075], [0.547333, 0.187609, 2.003044], [2.198667, 2.933609, 2.003044], [1.075187, 1.661947, 4.436837], [3.821187, 1.084053, 3.575338], [1.670813, 4.407947, 4.436837], [4.416813, 3.830053, 3.575338], [4.944667, -0.187609, 6.009131], [3.293333, 2.558391, 6.009131], [-0.0, -0.0, 0.0], [2.746, 2.746, 0.0], [0.0, -0.0, 4.006087], [2.746, 2.746, 4.006087], [2.810234, -0.268785, 2.003044], [-0.064234, 2.477215, 2.003044], [2.681766, 0.268785, 6.009131], [0.064234, 3.014785, 6.009131]]}}], "superlattice": {"thicknesses_A": {"Ba₀.₅Pb₀.₅TiO₃": 22.2, "CaSnO₃": 26.0}, "atoms_held": [1, 3, 6, 8, 11, 14, 17, 20, 23, 26, 29, 31, 34, 36, 39, 42, 45, 48, 51, 53, 56, 59, 63, 66, 70, 73, 76, 79, 82, 85, 89, 92, 95, 98, 102, 105, 108, 111, 115, 118], "structure_before_relaxing_A": {"symbols": ["O", "O", "O", "O", "O", "O", "O", "O", "O", "O", "O", "O", "O", "O", "O", "O", "O", "O", "O", "O", "O", "O", "O", "O", "O", "O", "O", "O", "O", "O", "O", "O", "O", "Ti", "Ti", "Ti", "Ti", "Ti", "Ti", "Ti", "Ti", "Ti", "Ti", "Ti", "Ba", "Ba", "Ba", "Pb", "Pb", "Pb", "Ba", "Ba", "Pb", "Pb", "Pb", "O", "O", "O", "O", "O", "O", "O", "O", "O", "O", "O", "O", "O", "O", "O", "O", "O", "O", "O", "O", "O", "O", "O", "O", "O", "O", "O", "O", "O", "O", "O", "O", "O", "O", "O", "O", "O", "O", "O", "Sn", "Sn", "Sn", "Sn", "Sn", "Sn", "Sn", "Sn", "Sn", "Sn", "Sn", "Sn", "Sn", "Ca", "Ca", "Ca", "Ca", "Ca", "Ca", "Ca", "Ca", "Ca", "Ca", "Ca", "Ca", "Ca"], "cell": [[5.492, 0.0, 0.0], [0.0, 5.492, 0.0], [0.0, 0.0, 48.213338]], "positions": [[1.365172, 1.380836, 48.212611], [1.365172, 1.380836, 8.062463], [1.365172, 1.380836, 16.125653], [4.124331, 1.378329, 8.063852], [4.124331, 1.378329, 16.127042], [1.367669, 4.113671, 48.212677], [1.367669, 4.113671, 8.062529], [1.367669, 4.113671, 16.125719], [4.126828, 4.111164, 8.063917], [4.126828, 4.111164, 16.127107], [0.000822, 5.491628, 2.015798], [0.000822, 5.491628, 10.078988], [0.000822, 5.491628, 18.142178], [2.743603, 2.746008, 2.015798], [2.743603, 2.746008, 10.078988], [2.743603, 2.746008, 18.142178], [1.365172, 1.380836, 4.032322], [1.365172, 1.380836, 12.095512], [1.365172, 1.380836, 20.158702], [4.124331, 1.378329, 4.030933], [4.124331, 1.378329, 12.094123], [4.124331, 1.378329, 20.157313], [1.367669, 4.113671, 4.032257], [1.367669, 4.113671, 12.095447], [1.367669, 4.113671, 20.158637], [4.126828, 4.111164, 4.030868], [4.126828, 4.111164, 12.094058], [4.126828, 4.111164, 20.157248], [5.491178, 0.000372, 6.047393], [5.491178, 0.000372, 14.110583], [2.748397, 2.745992, 6.047393], [2.748397, 2.745992, 14.110583], [2.748397, 2.745992, 22.173773], [0.0, 0.0, -0.0], [0.0, 0.0, 8.06319], [0.0, 0.0, 16.12638], [2.746, 2.746, 8.06319], [2.746, 2.746, 16.12638], [0.0, 0.0, 4.031595], [0.0, 0.0, 12.094785], [0.0, 0.0, 20.157975], [2.746, 2.746, 4.031595], [2.746, 2.746, 12.094785], [2.746, 2.746, 20.157975], [2.746376, 8e-06, 2.015798], [2.746376, 8e-06, 10.078988], [2.746376, 8e-06, 18.142178], [0.001659, 2.746467, 2.015798], [0.001659, 2.746467, 10.078988], [0.001659, 2.746467, 18.142178], [2.745624, 5.491992, 6.047393], [2.745624, 5.491992, 14.110583], [5.490341, 2.745533, 6.047393], [5.490341, 2.745533, 14.110583], [5.490341, 2.745533, 22.173773], [1.075187, 1.661947, 23.746067], [1.075187, 1.661947, 31.758241], [1.075187, 1.661947, 39.770415], [3.821187, 1.084053, 24.607566], [3.821187, 1.084053, 32.61974], [3.821187, 1.084053, 40.631914], [3.821187, 1.084053, 0.43075], [1.670813, 4.407947, 23.746067], [1.670813, 4.407947, 31.758241], [1.670813, 4.407947, 39.770415], [4.416813, 3.830053, 24.607566], [4.416813, 3.830053, 32.61974], [4.416813, 3.830053, 40.631914], [4.416813, 3.830053, 0.43075], [0.547333, 0.187609, 26.17986], [0.547333, 0.187609, 34.192034], [0.547333, 0.187609, 42.204208], [2.198667, 2.933609, 26.17986], [2.198667, 2.933609, 34.192034], [2.198667, 2.933609, 42.204208], [1.075187, 1.661947, 28.613653], [1.075187, 1.661947, 36.625827], [1.075187, 1.661947, 44.638001], [3.821187, 1.084053, 27.752154], [3.821187, 1.084053, 35.764328], [3.821187, 1.084053, 43.776502], [1.670813, 4.407947, 28.613653], [1.670813, 4.407947, 36.625827], [1.670813, 4.407947, 44.638001], [4.416813, 3.830053, 27.752154], [4.416813, 3.830053, 35.764328], [4.416813, 3.830053, 43.776502], [4.944667, 5.304391, 22.173773], [4.944667, 5.304391, 30.185947], [4.944667, 5.304391, 38.198121], [4.944667, 5.304391, 46.210295], [3.293333, 2.558391, 30.185947], [3.293333, 2.558391, 38.198121], [3.293333, 2.558391, 46.210295], [-0.0, -0.0, 24.176816], [-0.0, -0.0, 32.18899], [-0.0, -0.0, 40.201164], [2.746, 2.746, 24.176816], [2.746, 2.746, 32.18899], [2.746, 2.746, 40.201164], [2.746, 2.746, -0.0], [-0.0, -0.0, 28.182903], [-0.0, -0.0, 36.195077], [-0.0, -0.0, 44.207251], [2.746, 2.746, 28.182903], [2.746, 2.746, 36.195077], [2.746, 2.746, 44.207251], [2.810234, 5.223215, 26.17986], [2.810234, 5.223215, 34.192034], [2.810234, 5.223215, 42.204208], [5.427766, 2.477215, 26.17986], [5.427766, 2.477215, 34.192034], [5.427766, 2.477215, 42.204208], [2.681766, 0.268785, 22.173773], [2.681766, 0.268785, 30.185947], [2.681766, 0.268785, 38.198121], [2.681766, 0.268785, 46.210295], [0.064234, 3.014785, 30.185947], [0.064234, 3.014785, 38.198121], [0.064234, 3.014785, 46.210295]]}, "structure_after_relaxing_A": {"symbols": ["O", "O", "O", "O", "O", "O", "O", "O", "O", "O", "O", "O", "O", "O", "O", "O", "O", "O", "O", "O", "O", "O", "O", "O", "O", "O", "O", "O", "O", "O", "O", "O", "O", "Ti", "Ti", "Ti", "Ti", "Ti", "Ti", "Ti", "Ti", "Ti", "Ti", "Ti", "Ba", "Ba", "Ba", "Pb", "Pb", "Pb", "Ba", "Ba", "Pb", "Pb", "Pb", "O", "O", "O", "O", "O", "O", "O", "O", "O", "O", "O", "O", "O", "O", "O", "O", "O", "O", "O", "O", "O", "O", "O", "O", "O", "O", "O", "O", "O", "O", "O", "O", "O", "O", "O", "O", "O", "O", "O", "Sn", "Sn", "Sn", "Sn", "Sn", "Sn", "Sn", "Sn", "Sn", "Sn", "Sn", "Sn", "Sn", "Ca", "Ca", "Ca", "Ca", "Ca", "Ca", "Ca", "Ca", "Ca", "Ca", "Ca", "Ca", "Ca"], "cell": [[5.492, 0.0, 0.0], [0.0, 5.492, 0.0], [0.0, 0.0, 48.213338]], "positions": [[1.174583, 1.523268, 47.865572], [1.365172, 1.380836, 8.062463], [1.373059, 1.339077, 16.109827], [4.124331, 1.378329, 8.063852], [4.119469, 1.354347, 16.154379], [1.572456, 4.369371, 47.844133], [1.367669, 4.113671, 8.062529], [1.341961, 4.069416, 16.093295], [4.126828, 4.111164, 8.063917], [4.115356, 4.082832, 16.151316], [0.089613, 5.446, 2.049912], [0.000822, 5.491628, 10.078988], [0.056149, 5.401264, 18.137287], [2.589997, 2.7497, 2.012642], [2.743603, 2.746008, 10.078988], [2.648422, 2.762209, 18.1455], [1.390103, 1.322918, 4.084059], [1.365172, 1.380836, 12.095512], [1.372542, 1.353492, 20.287676], [4.116342, 1.349479, 4.011159], [4.124331, 1.378329, 12.094123], [4.092936, 1.310218, 20.041509], [1.33657, 4.052958, 4.087465], [1.367669, 4.113671, 12.095447], [1.476776, 4.176613, 20.343295], [4.105814, 4.077566, 3.99418], [4.126828, 4.111164, 12.094058], [4.17748, 4.050865, 20.060838], [5.473894, -0.061762, 6.073362], [5.491178, 0.000372, 14.110583], [2.76705, 2.750528, 6.047315], [2.748397, 2.745992, 14.110583], [3.007222, 2.582697, 22.116162], [-0.051473, 0.038886, -0.156224], [0.0, 0.0, 8.06319], [0.001534, 0.055922, 16.129769], [2.746, 2.746, 8.06319], [2.729691, 2.785007, 16.131308], [0.007713, 0.06261, 3.986408], [0.0, 0.0, 12.094785], [-0.033968, 0.081721, 20.189062], [2.729098, 2.775959, 4.072486], [2.746, 2.746, 12.094785], [2.762881, 2.817428, 20.178139], [2.744856, -0.004527, 2.031672], [2.746376, 8e-06, 10.078988], [2.738169, 0.029889, 18.1421], [-0.002717, 2.842517, 2.112359], [0.001659, 2.746467, 10.078988], [-0.015003, 2.875313, 18.091838], [2.746192, 5.505467, 6.056899], [2.745624, 5.491992, 14.110583], [5.48395, 2.836042, 6.076328], [5.490341, 2.745533, 14.110583], [5.513904, 2.82401, 22.070939], [1.047847, 1.713026, 23.948258], [1.075187, 1.661947, 31.758241], [1.079139, 1.663975, 39.75947], [3.85753, 1.095148, 24.551038], [3.821187, 1.084053, 32.61974], [3.828843, 1.095042, 40.63147], [3.959191, 1.124596, 0.056891], [1.778276, 4.493377, 23.770438], [1.670813, 4.407947, 31.758241], [1.670519, 4.409883, 39.762357], [4.437157, 3.832312, 24.560136], [4.416813, 3.830053, 32.61974], [4.413788, 3.840275, 40.62885], [4.439604, 3.906057, 0.14153], [0.549952, 0.152591, 26.196558], [0.547333, 0.187609, 34.192034], [0.563426, 0.201151, 42.183488], [2.235554, 2.954535, 26.190742], [2.198667, 2.933609, 34.192034], [2.189863, 2.940417, 42.185877], [1.091316, 1.658212, 28.607219], [1.075187, 1.661947, 36.625827], [1.061467, 1.681525, 44.630281], [3.83517, 1.0854, 27.74343], [3.821187, 1.084053, 35.764328], [3.828387, 1.089975, 43.770392], [1.676662, 4.40018, 28.63671], [1.670813, 4.407947, 36.625827], [1.687176, 4.430806, 44.61559], [4.437149, 3.823008, 27.756422], [4.416813, 3.830053, 35.764328], [4.41189, 3.849197, 43.755212], [5.145852, 5.487352, 22.126366], [4.945661, 5.305283, 30.189134], [4.944667, 5.304391, 38.198121], [5.047418, 5.346846, 46.196613], [3.303968, 2.554422, 30.190917], [3.293333, 2.558391, 38.198121], [3.252256, 2.608211, 46.149553], [0.049656, -0.018893, 24.189184], [0.0, 0.0, 32.18899], [0.002955, 0.00522, 40.190876], [2.747829, 2.748953, 24.191079], [2.746, 2.746, 32.18899], [2.746535, 2.750206, 40.190993], [2.773764, 2.78083, -0.065132], [0.009596, -0.004464, 28.191511], [0.0, 0.0, 36.195077], [0.020077, 0.003842, 44.170442], [2.764086, 2.751399, 28.189408], [2.746, 2.746, 36.195077], [2.73496, 2.75129, 44.173429], [2.829876, 5.245994, 26.152243], [2.810234, 5.223215, 34.192034], [2.823867, 5.226578, 42.195478], [5.455305, 2.467622, 26.169047], [5.427766, 2.477215, 34.192034], [5.420319, 2.483806, 42.194648], [2.760275, 0.150054, 21.983457], [2.685271, 0.270202, 30.189801], [2.681766, 0.268785, 38.198121], [2.70879, 0.245134, 46.228415], [0.075275, 3.014354, 30.178462], [0.064234, 3.014785, 38.198121], [0.057107, 2.982461, 46.273479]]}}, "run_times": ["r²SCAN relaxation of a strained layer in the DFT code, 4 runs (20 atoms): 30 to 50 s each on 16 vCPUs (AMD EPYC, Intel Xeon).", "r²SCAN bands and permittivity of a strained layer in the DFT code, 2 runs (20 atoms): 101 to 106 s each on 16 vCPUs (AMD EPYC, Intel Xeon).", "r²SCAN, HSE06, dielectric-dependent hybrid and spin–orbit levels of a strained layer in the DFT code, 2 runs (20 atoms): 145 to 222 s each on 16 vCPUs (Intel Xeon).", "r²SCAN relaxation of the superlattice (120 atoms): 573 s on 16 vCPUs (Intel Xeon)."]}